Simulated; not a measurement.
{"formula": "Ca2AlCrO5", "space_group": "Ima2", "property": "relaxed structure and formation energy", "method": {"name": "r²SCAN+U (U = 1 eV on Cr)", "program": "dft", "known_error": "On oxides and halides with a U in our tests, it missed measured formation enthalpies by 0.03 eV per atom and volumes by 1% on average. Its competing phases and elements may have used any of our builds. Put on one zero, their energies agreed within 0.13 meV per atom in nine of ten, but about one magnetic run in fifty ended in another state."}, "notes": ["A learned potential took the relaxation's first steps, and DFT finished it. No distortion of lower symmetry was looked for, except any that an order of spins or orbitals brings, so the crystal may be unstable against one.", "The hull is built from a list of measured and predicted phases of these elements, in the same method. Most of those were relaxed by a learned potential and then loosely by DFT, which in a few left the potential's cell as it was.", "The energies of the metals with a U, and of O₂, F₂ and Cl₂, each have a shift that is fitted to measured formation enthalpies.", "A label such as O1 counts that element's sites, in the structure's order.", "The formation energy is relative to fcc Ca, fcc Al, Cr's fitted energy and O₂'s fitted energy.", "Our list of phases has no other structure of this formula, so none was compared.", "The relaxed crystal is itself among the listed phases, one from the Materials Project.", "In our tests on oxides, the gap in r²SCAN with a U missed measured ones by 0.5 eV on average, and was about as often too wide as too narrow.", "r²SCAN+U can choose the wrong magnetic order, or give one to a crystal that really has none."], "values": {"formation_energy_eV_per_atom": -3.112, "energy_above_hull_meV_per_atom": 2, "band_gap_eV": 2.62, "gap_is_direct": false, "least_direct_gap_eV": 2.94, "density_g_per_cm3": 3.75, "volume_Å3_per_atom": 11.76, "magnetic_order": "antiferromagnetic", "kind_of_order_is_decided_in_this_method": true, "net_moment_μB_per_formula_unit": 0.0, "dimensions_of_bonding": 3, "is_polar": true, "nearest_neighbours_Å": {"Al–O": 1.74, "Cr–O": 1.95, "Ca–O": 2.31}, "neighbours": {"Ca": "8 O at 2.31 to 2.86 Å [1 more O at 3.41 Å]", "Al": "4 O (2 at 1.74, 1 at 1.79 and 1 at 1.80 Å) [AlO₄ tetrahedron, angles 107 to 118°]", "Cr": "6 O (4 at 1.95 and 2 at 2.07 Å) [CrO₆ octahedron, angles 86 to 95°]", "O1": "2 Al at 1.79 and 1.80 Å (133° apart) and 2 Ca at 2.35 Å", "O2": "2 Cr at 1.95 Å (167° apart) and 4 Ca at 2.44 to 2.52 Å", "O3": "1 Al at 1.74 Å, 1 Cr at 2.07 Å and 3 Ca (1 at 2.31, 1 at 2.59 and 1 at 2.86 Å)"}, "shortest_distances_of_other_pairs_Å": {"Ca–Cr": 3.03, "Ca–Ca": 3.07, "Ca–Al": 3.23, "Al–Al": 3.29, "Al–Cr": 3.57, "Cr–Cr": 3.87}, "lowest_mixture_of_other_formulas": [{"formula": "Ca2Al2O5", "space_group": "Ima2", "share_of_atoms": 0.5, "formation_energy_eV_per_atom": -3.39, "structure_is_from": "the Materials Project"}, {"formula": "CaCr2O4", "space_group": "Pnma", "share_of_atoms": 0.389, "formation_energy_eV_per_atom": -2.708, "structure_is_from": "the Materials Project"}, {"formula": "CaO", "space_group": "Fm-3m", "share_of_atoms": 0.111, "formation_energy_eV_per_atom": -3.293, "structure_is_from": "the Materials Project"}], "energy_above_that_mixture_meV_per_atom": 2}, "structure": {"cell": {"a": 14.132, "b": 5.616, "c": 5.336}, "sites": [["Ca", "8c", 0.1078, 0.031, 0], ["Al", "4b", 0.25, 0.578, 0.0391], ["Cr", "4a", 0, 0, 0.4906], ["O", "4b", 0.25, 0.6477, 0.3687], ["O", "8c", 0.0151, 0.7471, 0.243], ["O", "8c", 0.144, 0.0686, 0.474]], "relaxed_in": "r²SCAN+U (U = 1 eV on Cr)", "before_relaxation": {"source": "a calculated one from the Materials Project", "space_group": "Ima2", "cell": {"a": 14.263, "b": 5.696, "c": 5.419}, "sites": [["Ca", "8c", 0.1085, 0.0319, 0], ["Al", "4b", 0.25, 0.5782, 0.0348], ["Cr", "4a", 0, 0, 0.4889], ["O", "4b", 0.25, 0.6491, 0.3632], ["O", "8c", 0.0155, 0.7466, 0.2418], ["O", "8c", 0.1449, 0.0712, 0.4685]]}}, "notes_on_the_results": {"notes": ["Through its 8 O, Ca shares faces with 3 Ca and 3 Cr, edges with 1 Al and 1 Cr, and corners with 9 Ca and 3 Al. Through its 4 O, Al shares edges with 2 Ca, and corners with 6 Ca, 2 Al (Al–O–Al 133°) and 2 Cr. Through its 6 O, Cr shares faces with 6 Ca, edges with 2 Ca, and corners with 2 Al and 4 Cr (Cr–O–Cr 167°).", "Occupations of the d shells' natural orbitals, out of 1 for each spin, with U = 1 eV on Cr: Cr, majority 0.98 × 3, 0.31, 0.28 and minority 0.25, 0.22, 0.13, 0.11 × 2.", "The band gap is indirect, from the zone-boundary point k = (0, 0.5, 0.5) to Γ. The least direct gap lies at the zone-boundary point k = (0, 0.5, 0.5). Here k is in the reciprocal axes of the conventional cell."]}, "run_times": {"relaxation_and_ground_state": ["r²SCAN+U single point, 9 runs: from 7 s (18 atoms, 48 k-points, light settings) to 43 s (36 atoms, 24 k-points, spin-polarised, light settings) on 4 vCPUs (AMD EPYC), summing to 2.9 min.", "r²SCAN+U single point, 6 runs (spin-polarised): from 14 s (36 atoms, 32 k-points, light settings) to 23 s (18 atoms, 200 k-points) on 16 vCPUs (AMD EPYC), summing to 1.8 min.", "r²SCAN+U relaxation, 2 runs (18 atoms, 48 k-points, spin-polarised): 16 s (5 steps) and 17 s (6 steps) on 16 vCPUs (AMD EPYC).", "r²SCAN+U single point with band energies, 3 runs (18 atoms, 200 k-points, spin-polarised): from 25 s (bands at 15 k-points) to 46 s (bands at 105 k-points) on 16 vCPUs (AMD EPYC), summing to 1.7 min.", "Together these used 77 vCPU-minutes."]}}